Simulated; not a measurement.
{"formula": "MgO2", "space_group": "Pa-3", "property": "point defect", "of": {"defect": "S on O's site"}, "method": {"name": "r²SCAN supercell at one k-point, searched from several starting structures in PBEsol, corrected for its size, and set against HSE06's band edges", "program": "VASP 6.6.1, with our DFT code for the band edges and the permittivity, and pydefect 0.10.1 for the correction", "known_error": "This sort of defect wasn't checked systematically, but donors' levels deeper than 0.1 eV were 0.4 eV from measured ones on average, and anion vacancies' 0.6 eV, and localised holes were up to 0.8 eV too deep; formation energies were 0.5 eV off for Schottky and Frenkel pairs, nearly all in halides, and a like calculation of neutral oxygen vacancies was 0.8 eV off."}, "notes": ["An electron that might trap itself beside it wasn't sought. Only the nearest neighbours are listed, so longer bonds may be left out. HSE06 often makes so wide a gap too narrow, by a few tenths of an eV or, in the widest, by over 2 eV, so levels may lie further from one edge or both than is given, and one just inside the true gap may be missed. The edges' error also passes into the formation energies of charged states, and of those with a shallow or localised carrier.", "The remaining notes are on the crystal's structure and ground state.", "The gap in r²SCAN is typically 20 to 30% too narrow, by our tests."], "caution": "Some of these results are doubtful; see the notes after them.", "values": {"host_band_gap_eV": 6.36, "stable_charges": [1, 0], "further_charges_may_be_stable": true, "transition_levels": [{"charges": "+1/0", "above_valence_band_eV": 1.47, "below_conduction_band_eV": 4.89, "kind": "hole localised at the defect"}], "formation_energy_with_fermi_level_at_valence_band_top_eV": {"+1": 6.04, "0": 7.51}, "formation_energy_with_fermi_level_in_mid_gap_eV": null, "growth_for_these_energies": {"chemical_potentials_from_elements_at_0_K_eV": {"S": -6.79, "O": 0.0}, "in_equilibrium_with": ["the phases into which the crystal would decompose, in its place", "solid MgO from the Materials Project", "solid MgSO₄ from the Materials Project"]}, "unpaired_electrons": {"+1": 1, "0": 0}}, "structure": {"cell": {"a": 4.834}, "sites": [["Mg", "4a", 0, 0, 0], ["O", "8c", 0.4112, 0.4112, 0.4112]], "relaxed_in": "r²SCAN", "starting_structure": "a calculated one from the Materials Project"}, "ground_state": {"method": "r²SCAN", "program": "our DFT code", "energy_above_hull_meV_per_atom": 121, "magnetic_order": "none"}, "notes_on_the_results": {"notes": ["Charges from +2 to −2 were calculated, in a supercell of 96 atoms whose images lie 9.7 Å apart. There, at one mean-value k-point, away from Γ, VASP relaxed 18 defect structures with PBEsol, and then, with r²SCAN, the best at each charge that the defect held. A relaxation stops, often at its first step in the second functional, once it is predicted to gain under 4 meV more in the first or 8 meV in the second, and that gain is counted. One that runs out of steps may have up to 50 meV left. The size correction (after Kumagai and Oba) uses a static permittivity of 6.3.", "Aligned by the mean electrostatic potential, HSE06's valence-band top lies 0.95 eV below r²SCAN's, and its conduction-band bottom 0.75 eV above r²SCAN's, whose gap is 4.66 eV with the supercell's settings. Unless it is said below, a deep level stays put while those edges move, so its depth changes by that edge's shift.", "At the level (+1/0) the hole is localised on a bonded pair of O that were 1.50 Å apart. Its energy is taken from the orbital that it empties, in the distorted cell with that orbital filled, since r²SCAN would spread it out, and moves with the valence-band top from r²SCAN to HSE06.", "At a charge of 0, it has 4 O at 1.45 Å, where O had 1 O at 1.49 Å, and lies 0.7 Å off the site, and 3 O atoms have moved 1.5 Å towards the defect's site. At a charge of −1, with one unpaired electron and 92% of the atoms' spin on two O, it has 4 O at 1.46 Å, where O had 1 O at 1.49 Å, and lies 0.7 Å off the site, and 2 O atoms have moved 1.5 to 1.7 Å towards the defect's site. At a charge of −2, it has 3 O at 1.52 to 1.56 Å, where O had 1 O at 1.49 Å, and lies 0.7 Å off the site, and one O atom has moved 2.2 Å towards the defect's site. At a charge of +1 the defect has the localised hole. It is shared by two O that were already bonded, and hold 47% and 45% of its orbital. Their bond shortens from 1.50 to 1.35 Å. The first O's 3 bonds to Mg, of 2.07 to 2.11 Å, lengthen by between 0.06 and 0.55 Å.", "By these energies the crystal can't form from O₂ at 1000 K and 1 bar (−1.10 eV for O), so, of the growths that its competing phases allow, the one that needs the least of that gas is taken, whether or not it is the best. These energies put the crystal 112 meV per atom above its competing phases of other formulas, so it is taken as level with them, which narrows the chemical potentials' range or fixes them.", "The following capture's numbers are only for information, and aren't settled, since the energy of one of its two charges isn't. At a charge of 0 the defect can capture an electron from the conduction-band bottom, which frees 3.68 eV. Its luminescence isn't settled, since with the atoms held the charge of −1 didn't stay on the defect, so these numbers are only for information. The atoms then move, by 4.2 amu^½ Å in mass-weighted distance, and give 2.98 eV to phonons, so the emission peaks at 0.70 eV. Of that relaxation, 0.25 eV is the correction for the cell's size, mostly for the ions' polarisation beyond it. The motion and its forces are only those within the cell. By the forces that set off that motion, the phonons' mean energy is 54 meV, and so the Huang–Rhys factor is 56. That makes the band 0.94 eV wide at half its height in the cold, and 1.07 eV at 300 K. The two states' parabolas cross 0.04 eV up, which is the classical barrier to capture without light. Any error in HSE06's gap passes into these energies.", "At a charge of −1, but for the move of the conduction-band bottom to HSE06's, electrons are bound hardly more deeply than in the perfect crystal, if at all, and may lie on the host. So that charge isn't counted. By this method a hole also traps itself in the perfect crystal, by 1.03 eV, so no more than the rest of its depth binds it to the defect. Whether a charge more negative than 0 is stable isn't known, since that turns on an energy that this method can't give.", "These numbers aren't settled, and are only for information. With the Fermi level at the valence-band top, the formation energy came out at 10.18 eV at a charge of −1 and 14.94 eV at −2. Counted from the valence-band top, the runs put the level (0/−1) at 2.67 eV and the level (−1/−2) at 4.75 eV. In mid-gap the formation energy came out at 7.00 eV.", "With the Fermi level at the valence-band top, the formation energy is 7.62 eV at a charge of +2. By these runs that charge is never stable, and in a larger cell the defect may not keep it.", "No growth is in equilibrium with so unstable a crystal. Its own atoms' chemical potentials are on average 0.11 eV higher than those that are used, and one element's may be several times that, which would shift the formation energies, but not the levels."]}, "run_times": {"this_property": ["Our DFT code, r²SCAN single point (12 atoms, 5×5×5 k-mesh): 5 s on 4 vCPUs (AMD EPYC).", "Our DFT code, HSE06 single point with band energies (12 atoms, 54 k-points, bands at 2 k-points): 20 s on 16 vCPUs (AMD EPYC).", "Our DFT code, r²SCAN single point with band energies (12 atoms, 250 k-points, bands at 4 k-points): 7 s on 4 vCPUs (AMD EPYC).", "Our DFT code, r²SCAN DFPT Γ-point phonons, permittivity and Born charges with their ground state (12 atoms, 5×5×5 k-mesh, further k-points of its own for the field's response): 13 s on 16 vCPUs (AMD EPYC).", "pydefect, finite-size charge corrections, 31 runs: 1 to 6 s each on 4 vCPUs, summing to 78 s.", "Its runs, timed or not, include those on the perfect crystal, and any on an element, but not those behind its hull of competing phases."]}}